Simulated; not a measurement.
{"formula": "Cs4AuBr2Cl", "space_group": "P2/m", "property": "spin–orbit splittings at the band edges", "method": {"name": "r²SCAN with spin–orbit coupling", "program": "dft", "known_error": "In our tests on 11 semiconductors with no atom heavier than tellurium, r²SCAN's split-off energies were typically 5% under the measured ones (in Carrier and Wei, arXiv:cond-mat/0403409), while its gaps are usually too narrow, and its spin splittings have had only one test against measurement (Sakano et al., arXiv:1205.3005)."}, "notes": ["The bands, and so the gap, were made self-consistent with spin–orbit coupling, with no atom moved.", "The crystal has an inversion, which with time reversal keeps every level twofold, so no band's spins are split.", "Coordinates of k are in the reciprocal axes of the conventional cell.", "The remaining notes are on the crystal's structure and ground state.", "In our tests on compounds of Rh, Ir, Pd, Pt or Au with oxygen or a halogen, the gap in r²SCAN+rVV10 was typically 30 to 50% narrower than HSE06's, which may itself be too wide."], "values": {"r²SCAN_gap_without_the_coupling_eV": 3.72, "r²SCAN_gap_with_the_coupling_eV": 3.65, "valence_top_at": "zone-boundary point k = (0, 0.5, 0.5)", "conduction_bottom_at": "zone-boundary point k = (0.5, 0, 0)", "valence_spin_splitting_meV": 0, "valence_spin_splitting_coefficient_α_eV_Å": 0, "conduction_spin_splitting_meV": 0, "conduction_spin_splitting_coefficient_α_eV_Å": 0}, "structure": {"cell": {"a": 8.727, "b": 5.029, "c": 8.739, "beta": 109.35}, "sites": [["Cs", "2m", 0.2409, 0, 0.7425], ["Cs", "2n", 0.2446, 0.5, 0.2533], ["Au", "1a", 0, 0, 0], ["Br", "1e", 0.5, 0.5, 0], ["Br", "1g", 0.5, 0, 0.5], ["Cl", "1f", 0, 0.5, 0.5]], "relaxed_in": "r²SCAN+rVV10", "starting_structure": "a calculated one from the Alexandria database"}, "ground_state": {"method": "r²SCAN+rVV10", "program": "dft", "energy_above_hull_meV_per_atom": 61, "magnetic_order": "none"}, "notes_on_the_results": {"notes": ["Without the coupling, neither edge is a threefold level that lies clear of the other bands, so no split-off energy is given."]}, "run_times": {"this_property": ["r²SCAN single point, 2 runs (8 atoms): 9 s (32 k-points) and 19 s (120 k-points) on 4 vCPUs (Intel Xeon).", "r²SCAN single point with band energies, 2 runs (8 atoms, 32 k-points): 15 s (bands at 21 k-points) and 18 s (bands at 47 k-points) on 4 vCPUs (Intel Xeon).", "r²SCAN+SOC single point with band energies (8 atoms, 32 k-points, with a search for the band edges over many further k-points): 7 s on 16 vCPUs (AMD EPYC).", "Together these used 5.9 vCPU-minutes."]}}